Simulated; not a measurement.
{"formula": "Mg5CrSe6", "space_group": "C2/m", "property": "electric field gradients and quadrupole couplings", "method": {"name": "r²SCAN", "program": "dft", "known_error": "In our tests on 74 crystals, none a known magnet or with a U, 83 quadrupole couplings lay typically 10% from the measured ones, but small ones can be far off, and in four salts with nearly degenerate d orbitals Fe's Mössbauer splittings were mostly 1.6 to 3 times too large."}, "notes": ["The gradients are for atoms at rest. Vzz is the tensor's principal value of largest size. A coupling is the size of eQVzz/h, for the isotope's tabulated quadrupole moment Q (Stone, IAEA, INDC(NDS)-0833, 2021). A site's number counts its element's sites in the structure's order.", "The gradients are those of the magnetic state, whose order, uneven filling of the orbitals or slight distortion can give a site a gradient or an asymmetry that the structure's symmetry forbids. Where it makes a site's atoms differ, the largest is given. An NQR line leaves out the hyperfine field of that order, which would split it.", "The remaining notes are on the crystal's structure and ground state.", "r²SCAN can choose the wrong magnetic order, or give one to a crystal that really has none.", "r²SCAN puts the magnetic metals Cr, Fe and Co too low in energy beside many of their compounds, so this crystal's energy above the hull may be too high."], "caution": "The crystal's structure or ground state is in some doubt; see the notes after the results.", "values": {"sites": {"Mg1": {"Vzz_1e21_V_per_m2": 0.81, "asymmetry": 0.06, "Vzz_axis": "towards a neighbouring Se", "isotope": "25Mg", "quadrupole_coupling_size_MHz": 3.89, "highest_NQR_line_MHz": 1.17}, "Mg2": {"Vzz_1e21_V_per_m2": -0.058, "asymmetry": 0.19, "Vzz_axis": "towards a neighbouring Se", "isotope": "25Mg", "quadrupole_coupling_size_MHz": 0.278, "highest_NQR_line_MHz": 0.083}, "Mg3": {"Vzz_1e21_V_per_m2": -0.45, "asymmetry": 0.09, "Vzz_axis": "towards a neighbouring Se", "isotope": "25Mg", "quadrupole_coupling_size_MHz": 2.18, "highest_NQR_line_MHz": 0.652}, "Cr": {"Vzz_1e21_V_per_m2": 8.82, "asymmetry": 0.0, "isotope": "53Cr", "quadrupole_coupling_size_MHz": 32.0, "highest_NQR_line_MHz": 16.0}, "Se1": {"Vzz_1e21_V_per_m2": 5.57, "asymmetry": 0.01}, "Se2": {"Vzz_1e21_V_per_m2": -0.91, "asymmetry": 0.47}}}, "structure": {"cell": {"a": 6.655, "b": 11.627, "c": 6.652, "beta": 108.62}, "sites": [["Mg", "2a", 0, 0, 0], ["Mg", "4g", 0, 0.3332, 0], ["Mg", "4h", 0, 0.1682, 0.5], ["Cr", "2d", 0, 0.5, 0.5], ["Se", "4i", 0.2593, 0, 0.741], ["Se", "8j", 0.2543, 0.3341, 0.7522]], "relaxed_in": "r²SCAN", "starting_structure": "a calculated one from the Alexandria database"}, "ground_state": {"method": "r²SCAN", "program": "dft", "energy_above_hull_meV_per_atom": 45, "magnetic_order": "antiferromagnetic"}, "notes_on_the_results": {"notes": ["The remaining notes are on the crystal's structure and ground state.", "Without a U, the gap in r²SCAN of a compound with moments on an open d shell can be several times too narrow."]}, "run_times": {"this_property": ["r²SCAN single point with electric field gradients (24 atoms, 256 k-points, spin-polarised): 65 s on 16 vCPUs (AMD EPYC)."]}}